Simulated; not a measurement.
{"formula": "Bi2CuS3", "space_group": "P-1", "property": "spin–orbit splittings at the band edges", "method": {"name": "r²SCAN with spin–orbit coupling", "program": "dft", "known_error": "In our tests on 11 semiconductors with no atom heavier than tellurium, r²SCAN's split-off energies were typically 5% under the measured ones (in Carrier and Wei, arXiv:cond-mat/0403409), while its gaps are usually too narrow, and its spin splittings have had only one test against measurement (Sakano et al., arXiv:1205.3005)."}, "notes": ["The bands, and so the gap, were made self-consistent with spin–orbit coupling, with no atom moved.", "The crystal has an inversion, which with time reversal keeps every level twofold, so no band's spins are split.", "Coordinates of k are in the reciprocal axes of the conventional cell.", "The remaining notes are on the crystal's structure and ground state.", "The ground state's band edges weren't searched for again with spin–orbit coupling, so its gap with that may be too wide. The ground state's two gaps alone don't show whether spin–orbit coupling has inverted the bands.", "r²SCAN+rVV10 puts Cu's and Ag's filled d levels too high, so such a compound's gap is typically 0.6 to 1.1 eV too narrow, and can close."], "caution": "Some of these results are doubtful; see the notes after them.", "values": {"r²SCAN_gap_without_the_coupling_eV": 0.34, "r²SCAN_gap_with_the_coupling_eV": 0.25, "valence_top_at": "Γ", "conduction_bottom_at": "near k = (0.48, 0, −0.38)", "valence_spin_splitting_meV": 0, "valence_spin_splitting_coefficient_α_eV_Å": 0, "conduction_spin_splitting_meV": 0, "conduction_spin_splitting_coefficient_α_eV_Å": 0}, "structure": {"cell": {"a": 6.75, "b": 7.409, "c": 13.277, "alpha": 91.19, "beta": 85.68, "gamma": 63.19}, "sites": [["Bi", "2i", 0.0912, 0.215, 0.4233], ["Bi", "2i", 0.0567, 0.0388, 0.8323], ["Bi", "2i", 0.2996, 0.4082, 0.9242], ["Bi", "2i", 0.3502, 0.4212, 0.3163], ["Cu", "2i", 0.2426, 0.2022, 0.6138], ["Cu", "2i", 0.3379, 0.124, 0.1438], ["S", "2i", 0.0697, 0.2322, 0.0256], ["S", "2i", 0.0673, 0.371, 0.7692], ["S", "2i", 0.2623, 0.8968, 0.6411], ["S", "2i", 0.2791, 0.4448, 0.534], ["S", "2i", 0.3376, 0.8754, 0.2311], ["S", "2i", 0.4858, 0.6912, 0.8912]], "relaxed_in": "r²SCAN+rVV10", "starting_structure": "a calculated one from the Alexandria database"}, "ground_state": {"method": "r²SCAN+rVV10", "program": "dft", "energy_above_hull_meV_per_atom": 127, "magnetic_order": "none"}, "notes_on_the_results": {"notes": ["In so narrow a gap the coupling may have inverted the bands, which this calculation doesn't check.", "Without the coupling, neither edge is a threefold level that lies clear of the other bands, so no split-off energy is given."]}, "run_times": {"this_property": ["r²SCAN single point (24 atoms, 18 k-points): 16 s on 4 vCPUs (AMD EPYC).", "r²SCAN single point (24 atoms, 80 k-points): 19 s on 16 vCPUs (AMD EPYC).", "r²SCAN single point with band energies, 3 runs (24 atoms, 50 k-points): from 10 s (bands at 15 k-points) to 38 s (bands at 52 k-points) on 16 vCPUs, summing to 84 s.", "r²SCAN+SOC single point with band energies (24 atoms, 32 k-points, with a search for the band edges over many further k-points): 25 s on 16 vCPUs (AMD EPYC).", "Together these used 35 vCPU-minutes."]}}